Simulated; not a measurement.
{"formula": "SrZr(BO3)2", "space_group": "R-3", "property": "lattice thermal conductivity", "of": {"temperature_K": 300}, "method": {"name": "the phonons' Boltzmann equation with three-phonon, four-phonon and isotope scattering, and wave-like tunnelling between branches, on forces from r²SCAN", "program": "The DFT code, phono3py 4.13 and FourPhonon 1.3, with our own scripts for the force constants", "known_error": "In our test of r²SCAN near 300 K on 44 crystals that are bonded in three dimensions, it lay typically 13% above single crystals' measured values and 50% above polycrystals', and one in ten was off by a factor of 2."}, "notes": ["The crystal is taken as perfectly ordered, and any mixing of its elements on one kind of site, as in a solid solution, would usually lower the conductivity, and greatly if their masses differ widely.", "The conductivity is a mean over directions, for the perfect lattice as it is at 0 K, whether or not that survives to this temperature.", "The force constants were fitted to the forces in 142 randomly displaced supercells, with Born charges found by perturbation theory with r²SCAN.", "The strongest bonds set the cubic forces' share, which says little of a loosely held atom.", "The carriers' medians are weighted by the heat that each mode carries, and that of the free path needn't be the product of the other two. These medians follow whichever modes still carry the heat, so more scattering can raise them.", "Branches are counted from the lowest at each wavevector.", "The phonons' mesh has 1,089 wavevectors, and a listed mode's share of the heat is that of all its equivalent wavevectors together. The modes nearest Γ also stand for the longer waves that the mesh misses, so their shares, and those of the lowest frequencies, depend on the mesh.", "Tunnelling between branches is in the conductivity, and is left out of the shares of the heat and of the medians.", "Wavevectors q are in the reciprocal axes of the conventional cell.", "The remaining notes are on the crystal's structure and ground state.", "The gap in r²SCAN is typically 20 to 30% too narrow, by our tests."], "values": {"conductivity_W_per_m_K": 4.6, "conductivity_by_axis_W_per_m_K": {"a": 5.2, "b": 5.2, "c": 3.5}, "isotopically_pure_conductivity_W_per_m_K": 4.7, "conductivity_in_100_nm_grains_W_per_m_K": 3.5, "conductivity_by_axis_within_one_100_nm_grain_W_per_m_K": {"a": 4.0, "b": 4.0, "c": 2.5}, "frequency_below_which_heat_is_carried_in_100_nm_grains_cm-1": {"50%": 77, "90%": 201}, "percent_of_heat_by_the_lowest_three_branches_in_100_nm_grains": 69, "lattice_thermal_diffusivity_mm2_per_s": 2.1, "isochoric_heat_capacity_MJ_per_m3_K": 2.2, "heat_carriers": {"median_free_path_nm": 16, "median_speed_km_per_s": 3.0, "median_lifetime_ps": 5.3, "percent_of_heat_capacity_that_carries_half_the_heat": 1.4}, "frequency_below_which_heat_is_carried_cm-1": {"50%": 63, "90%": 177}, "percent_of_heat_by_frequency_cm-1": {"0 to 50": 27, "50 to 75": 32, "75 to 100": 14, "100 to 125": 8, "125 to 150": 5, "150 to 175": 3, "175 to 200": 3, "200 to 225": 1, "225 to 250": 1, "over 250": 5}, "percent_of_heat_by_branch": {"1": 26, "2": 27, "3": 23, "4": 4, "5": 4, "6": 4, "7 to 30": 11}, "modes_that_carry_the_most_heat": [{"branch": 3, "at": "q = (1/11, 0, 0)", "equivalent_wavevectors": 6, "frequency_cm-1": 53, "speed_km_per_s": 7.5, "lifetime_ps": 15, "percent_of_heat": 6.3}, {"branch": 2, "at": "q = (1/11, 0, 0)", "equivalent_wavevectors": 6, "frequency_cm-1": 31, "speed_km_per_s": 4.5, "lifetime_ps": 30, "percent_of_heat": 4.6}, {"branch": 3, "at": "q = (0, 0, 1/3)", "equivalent_wavevectors": 2, "frequency_cm-1": 35, "speed_km_per_s": 5.1, "lifetime_ps": 48, "percent_of_heat": 3.4}, {"branch": 3, "at": "q = (0, 1/11, 1/3)", "equivalent_wavevectors": 6, "frequency_cm-1": 58, "speed_km_per_s": 6.5, "lifetime_ps": 9.7, "percent_of_heat": 2.7}, {"branch": 1, "at": "q = (0, 1/11, 1/3)", "equivalent_wavevectors": 6, "frequency_cm-1": 32, "speed_km_per_s": 3.3, "lifetime_ps": 34, "percent_of_heat": 2.5}, {"branch": 2, "at": "q = (1/11, 0, 1/3)", "equivalent_wavevectors": 6, "frequency_cm-1": 30, "speed_km_per_s": 3.2, "lifetime_ps": 34, "percent_of_heat": 2.3}, {"branch": 1, "at": "q = (1/11, 0, 1/3)", "equivalent_wavevectors": 6, "frequency_cm-1": 29, "speed_km_per_s": 3.0, "lifetime_ps": 34, "percent_of_heat": 2.1}, {"branch": 2, "at": "q = (0, 1/11, 1/3)", "equivalent_wavevectors": 6, "frequency_cm-1": 40, "speed_km_per_s": 4.5, "lifetime_ps": 15, "percent_of_heat": 2.0}], "heat_capacity_weighted_anharmonic_linewidth_percent_of_frequency": 2.3, "cubic_forces_at_classical_thermal_displacements_percent_of_harmonic": 14, "four_phonon_percent_of_heat_carrying_phonons_scattering": 9, "tunnelling_percent_of_conductivity": 6}, "structure": {"cell": {"a": 5.049, "c": 16.655}, "sites": [["Sr", "3a", 0, 0, 0], ["Zr", "3b", 0, 0, 0.5], ["B", "6c", 0, 0, 0.2401], ["O", "18f", 0.0375, 0.4268, 0.908]], "relaxed_in": "r²SCAN", "starting_structure": "a calculated one, made by putting other elements into a structure from the Materials Project or the Crystallography Open Database and relaxing it with the learned potential PET-OMat"}, "ground_state": {"method": "r²SCAN", "program": "dft", "energy_above_hull_meV_per_atom": 0, "magnetic_order": "none"}, "notes_on_the_results": {"notes": ["The conductivity would be 10% higher without four-phonon scattering, and unchanged in the relaxation-time approximation.", "Our own correction for the longest sound waves, which phono3py's mesh samples poorly, gives 12% of the conductivity.", "The grains' walls are taken to scatter every phonon. The conductivity in grains includes 0.29 W/(m K) of tunnelling, which was calculated again with the walls' scattering added to the modes' widths. The values by axis within one grain include tunnelling.", "Tunnelling isn't calculated again for the mean values without four-phonon scattering and with one isotope of each element, but is held at 0.29 W/(m K).", "By the fitted force constants, the lowest optical mode at Γ is 116 cm⁻¹, moving the atoms mostly perpendicular to c, with 60% of its kinetic energy on Sr, 25% on O and 13% on Zr; and the lowest mode of the waves that double the cell, at q = (0, 1/2, 1), is 31 cm⁻¹, moving the atoms mostly perpendicular to c, with 50% of its kinetic energy on Sr, 28% on O and 20% on Zr. Under 40 cm⁻¹ the fit can be off by tens of cm⁻¹, and can hide a weak instability. A mode can be low because its atoms are heavy, so these shares needn't show which atom is held most loosely.", "A separate calculation of its harmonic spectrum, by frozen waves, found no imaginary mode at its own wavevectors."]}, "run_times": {"this_property": ["Drawing of randomly displaced supercells: 2 s on 4 vCPUs (AMD EPYC).", "r²SCAN single point, 144 runs: from 6 s (30 atoms, 6 k-points) to 24 s (50 atoms, 2×2×2 k-mesh) on 4 vCPUs (AMD EPYC), summing to 34 min.", "r²SCAN single point, 2 runs (50 atoms, 12 k-points): 11 to 12 s each on 16 vCPUs (AMD EPYC).", "r²SCAN DFPT permittivity and Born charges with their ground state (10 atoms, 81 k-points, further k-points of its own for the field's response): 10 s on 16 vCPUs (AMD EPYC).", "phono3py and FourPhonon, phonon Boltzmann transport with three-phonon scattering and randomly sampled four-phonon processes, after a fit of force constants to given forces (10 atoms, 1,089 three-phonon q-points): 4.3 min on 16 vCPUs (AMD EPYC).", "Together these used 3.6 vCPU-hours."]}}